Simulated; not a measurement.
{"formula": "Sr3W2O9", "space_group": "C2/c", "property": "point defect", "of": {"defect": "interstitial Sr"}, "method": {"name": "DD-RSH-CAM supercell at one k-point, with the atoms held where r²SCAN left them after a search in PBEsol, and corrected for its size", "program": "VASP 6.6.1, with our DFT code for the band gap and the permittivities, and pydefect 0.10.1 for the correction", "known_error": "This sort of defect wasn't checked systematically, but donors' levels deeper than 0.1 eV were 0.4 eV from measured ones on average, and anion vacancies' 0.2 eV."}, "notes": ["Charges from +2 to 0 were calculated, in a supercell of 84 atoms whose images lie 9.7 Å apart. There, at one mean-value k-point, away from Γ, VASP relaxed seven defect structures with PBEsol, and then, with r²SCAN, the best at each charge that the defect held. A relaxation stops, often at its first step in the second functional, once it is predicted to gain under 4 meV more in the first or 8 meV in the second, and that gain is counted. One that runs out of steps may have up to 50 meV left. The size correction (after Kumagai and Oba) uses a static permittivity of 20 to 72 by axis.", "Only its likeliest places were calculated, so a lower one may have been missed. Only the nearest neighbours are listed, so longer bonds may be left out.", "The remaining notes are on the crystal's structure and ground state.", "The measured crystal that matches it was made under high pressure, and may be only metastable at normal pressure.", "In a wide-gap oxide of Ti, V, Nb, Ta, Mo or W, the gap in r²SCAN is typically 0 to 15% below the measured edge of absorption, by our tests."], "caution": "Some of these results are doubtful; see the notes after them.", "structure": {"cell": {"a": 9.666, "b": 5.585, "c": 13.778, "beta": 103.15}, "sites": [["Sr", "4e", 0, 0.2405, 0.25], ["Sr", "8f", 0.1036, 0.2517, 0.5629], ["W", "8f", 0.1988, 0.259, 0.844], ["O", "4e", 0, 0.7472, 0.25], ["O", "8f", 0.1163, 0.2061, 0.0906], ["O", "8f", 0.1202, 0.4829, 0.9124], ["O", "8f", 0.158, 0.0075, 0.4061], ["O", "8f", 0.2441, 0.4295, 0.2614]], "relaxed_in": "r²SCAN", "starting_structure": "a measured one from the Crystallography Open Database"}, "values": {"host_band_gap_eV": 5.46, "stable_charges": [2, 1, 0], "further_charges_may_be_stable": true, "transition_levels": [{"charges": "+2/+1", "above_valence_band_eV": 4.3, "below_conduction_band_eV": 1.15}, {"charges": "+1/0", "above_valence_band_eV": 4.51, "below_conduction_band_eV": 0.95}]}, "ground_state": {"method": "r²SCAN", "program": "our DFT code", "energy_above_hull_meV_per_atom": 17, "magnetic_order": "none"}, "notes_on_the_results": {"notes": ["VASP then ran DD-RSH-CAM on four of the defect's structures and on the perfect cell, with the atoms held. Those are the states that were stable in r²SCAN or might become so, and the hybrid hasn't tested any other charge. The valence-band top is the perfect cell's highest level, moved by r²SCAN's step from its k-point to the true top, and the gap of 5.5 eV is DD-RSH-CAM's by our DFT code. These values leave out spin–orbit coupling, which narrows the ground state's gap by 0.07 eV. DD-RSH-CAM's share of exact exchange falls from 100% at short range to 23% at long range, which is the inverse of the crystal's electronic permittivity, and is half way between at 0.3 Å. Where a band edge is made of d levels whose shell isn't full, DD-RSH-CAM's gap can be far too wide: by 1 to 3 eV in the monoxides from MnO to NiO (Liu et al., 2020, J. Phys.: Condens. Matter 32, 015502). In our tests it is 0.7 eV too wide in TiO₂, whose shell is empty, and in LiCoO₂, whose cobalt has no moment, it is 6.5 eV where HSE06 gives 4.2.", "As the Fermi level rises through the gap, the defect's charge goes from +2 to +1, then 0. (+2/+1) lies 4.30 eV above the valence-band top and 1.15 eV below the conduction-band bottom. (+1/0) lies 4.51 eV above the valence-band top and 0.95 eV below the conduction-band bottom. No negative state was found to be stable in the gap.", "Counting from the valence-band top, the study from r²SCAN's energies, in HSE06's gap of 4.3 eV, has (+2/+1) at 3.61 eV; (+1/0) unsettled at 3.76 eV. That puts (+2/+1) 0.69 eV below HSE06's conduction-band bottom. That study's energy at a charge of +1 isn't plain r²SCAN's, whose self-interaction tends to spread a carrier. The trapped electron's energy is taken from its orbital, as calculated in the same structure without that carrier.", "At a charge of +2, it has 4 O at 2.21 to 2.65 Å and 1 Sr at 2.53 Å, and one Sr atom has moved 1.3 Å away from it. At a charge of +1, with one unpaired electron and 71% of the atoms' spin on one W, it has 5 O at 2.16 to 2.64 Å and 1 Sr at 2.54 Å, and one Sr atom has moved 1.3 Å away from it. At a charge of 0, it has 6 O at 2.31 Å and 2 W at 2.56 Å.", "At a charge of +1, DD-RSH-CAM leaves a force of 0.8 eV/Å, net of any in the perfect cell, on an atom, so that state might gain up to some tenths of an eV by relaxing. With self-interaction taken out, the study in r²SCAN traps an electron 0.69 eV from the conduction-band bottom, at a charge of +1. Methods can differ by half an eV or more on such a carrier, even on one structure.", "No run was made at a negative charge, since the search stops where PBEsol shows no level of the defect's own for more electrons, so such a state isn't ruled out.", "The charge +1 is stable by only 0.10 eV, which is within this method's error, so it may not be stable at all."]}, "run_times": {"this_property": ["Our DFT code, r²SCAN DFPT permittivity and Born charges with their ground state (28 atoms, 30 k-points, further k-points of its own for the field's response): 34 s on 16 vCPUs (AMD EPYC).", "Our DFT code, RPA@r²SCAN dielectric matrix at one q-point with its ground state (28 atoms, 3 k-points, 1,511 empty bands, 150 eV screening cutoff): 60 s on 16 vCPUs (AMD EPYC).", "Our DFT code, DD-RSH-CAM single point (28 atoms, 15 k-points): 94 s on 16 vCPUs (AMD EPYC).", "Our DFT code, DD-RSH-CAM's screened stand-in single point with band energies (28 atoms, 15 k-points, bands at 5 k-points): 2.9 min on 16 vCPUs (AMD EPYC).", "Our DFT code, r²SCAN single point (28 atoms, 30 k-points): 15 s on 4 vCPUs (Intel Xeon 6975P-C).", "Our DFT code, HSE06 single point with band energies (28 atoms, 15 k-points, bands at 5 k-points): 2.0 min on 16 vCPUs (AMD EPYC).", "Our DFT code, r²SCAN single point with band energies (28 atoms, 54 k-points, bands at 4 k-points): 16 s on 4 vCPUs (AMD EPYC 9R45).", "Our DFT code, r²SCAN DFPT Γ-point phonons, permittivity and Born charges with their ground state (28 atoms, 30 k-points, further k-points of its own for the field's response): 6 s on one H100 GPU.", "Our DFT code, r²SCAN DFPT Γ-point phonons with their ground state (28 atoms, 120 k-points): 3.7 min on 16 vCPUs (Intel Xeon).", "pydefect, finite-size charge corrections, 18 runs: 2 to 11 s each on 4 vCPUs, summing to 85 s.", "Its runs, timed or not, include those on the perfect crystal, and the semilocal search for the defect's structures."]}}